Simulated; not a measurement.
{"formula": "Ca5Mg4Ag", "space_group": "P4/mmm", "property": "orbital make-up of the electronic states", "method": {"name": "r²SCAN, with Löwdin's projections of the states", "program": "our DFT code", "known_error": "In our tests on 61 crystals, our DFT code and VASP agreed within 0.05 eV on a centre and 1 point on a share nine times in ten, but another choice of orbitals often changes a share by 10 to 60% of itself, and typically moves a centre by 0.1 eV, or by 0.3 for an early metal's d and 0.7 for a metal's p."}, "notes": ["Our DFT code projects the states on free atoms' orbitals, made orthogonal by Löwdin's method, and our own script averages over energy, so counts and shares are approximate.", "A shell's centre is the mean energy of the middle 80% of its filled states, over all its element's atoms, and its marks are the means around their 10% and 90% points. Its count includes its share of the bonds, so a formally empty shell has one too.", "Energies are from the Fermi level, and states are counted down to −12 eV. A shell may have gaps between its marks, so its centre is a mean and needn't be a level. Weight in a distant band can pull a mark far out, and the centre too.", "Densities of states are of both spins, and are converged to about 5%, except beside narrow peaks and in dips. Those at the Fermi level are averaged over about 0.1 eV, so beside a steep edge they take in its tail.", "The empty d shell of Ca is projected on for the shares, and not for the counts.", "The d shell of Ca is wide enough to take in part of the neighbours' states, so its weight at the Fermi level can be too high."], "caution": "Some of these results are doubtful; see the notes after them.", "structure": {"cell": {"a": 3.851, "c": 20.163}, "sites": [["Ca", "1a", 0, 0, 0], ["Ca", "2g", 0, 0, 0.2064], ["Ca", "2g", 0, 0, 0.4127], ["Mg", "2h", 0.5, 0.5, 0.1035], ["Mg", "2h", 0.5, 0.5, 0.3083], ["Ag", "1d", 0.5, 0.5, 0.5]], "relaxed_in": "r²SCAN", "starting_structure": "a calculated one from the Alexandria database"}, "values": {"filled_shells": {"Ag 4d": {"electrons_per_atom": 9.9, "centre_eV": -4.83, "lower_mark_eV": -5.0, "upper_mark_eV": -4.6}}, "states_at_the_fermi_level_per_eV_per_atom": 0.77, "mean_states_per_eV_per_atom_in_ranges_from_the_fermi_level": {"−1.5 to 0 eV": 0.56, "−0.3 to 0 eV": 0.86, "0 to 0.3 eV": 0.73, "0 to 1.5 eV": 0.63}, "shares_at_the_fermi_level_percent": {"Ca 3d": 53, "the rest": 46}, "states_at_the_fermi_level_per_eV_per_atom_of_its_element": {"Ca 3d": 0.82, "Ag 4d": 0.026}}, "ground_state": {"method": "r²SCAN", "program": "our DFT code", "energy_above_hull_meV_per_atom": 40, "magnetic_order": "none"}, "notes_on_the_results": {"notes": ["Within 1.5 eV of the Fermi level the density of states, per eV and atom and averaged over about 0.1 eV, is highest (0.89) at −0.20 eV. Within 1.5 eV of the Fermi level it is lowest (0.35) at the lower end of that range.", "The rest of the states lies in shells that aren't named, such as most elements' outer s, or in no orbital, as between the atoms. At the Fermi level it is so large that the named shells are a poor description. Most metals' empty p shells aren't projected on, so their neighbours' counts and shares take in part of that weight."]}, "run_times": {"this_property": ["Our DFT code, r²SCAN single point with density of states, 2 runs (10 atoms, 243 k-points, 1,156-point k-mesh for the density of states): 17 to 18 s each on 16 vCPUs (AMD EPYC).", "Of these, the runs added for the analysis of the shells (methods run: r²SCAN) used 4.8 vCPU-minutes.", "Of these, the runs added for the analysis of the Fermi level (methods run: r²SCAN) used 4.5 vCPU-minutes.", "A calculation may also rest on runs that weren't added for it."]}}